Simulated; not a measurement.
{"formula": "Sc8C3N", "space_group": "R-3m", "property": "electric field gradients and quadrupole couplings", "method": {"name": "r²SCAN", "program": "dft", "known_error": "In our tests on 74 crystals, 83 quadrupole couplings of various elements lay typically 10% from the measured ones, and within 25% four times in five, though small ones can be far off."}, "notes": ["The gradients are for atoms at rest. Vzz is the tensor's principal value of largest size. A coupling is the size of eQVzz/h, for the isotope's tabulated quadrupole moment Q (Stone, IAEA, INDC(NDS)-0833, 2021). A site's number counts its element's sites in the structure's order."], "caution": "Some of these results are doubtful; see the notes after them.", "values": {"sites": {"Sc1": {"Vzz_1e21_V_per_m2": 0.09, "asymmetry": 0.0, "Vzz_axis": "along c", "isotope": "45Sc", "quadrupole_coupling_size_MHz": 0.504, "highest_NQR_line_MHz": 0.108}, "Sc2": {"Vzz_1e21_V_per_m2": 1.56, "asymmetry": 0.1, "Vzz_axis": "towards a neighbouring N", "isotope": "45Sc", "quadrupole_coupling_size_MHz": 8.28, "highest_NQR_line_MHz": 1.77}, "C": {"Vzz_1e21_V_per_m2": 0.75, "asymmetry": 0.24}, "N": {"Vzz_1e21_V_per_m2": 0.88, "asymmetry": 0.0, "isotope": "14N", "quadrupole_coupling_size_MHz": 0.435, "highest_NQR_line_MHz": 0.326}}}, "structure": {"cell": {"a": 6.607, "c": 16.362}, "sites": [["Sc", "6c", 0, 0, 0.243], ["Sc", "18h", 0.1661, 0.8339, 0.575], ["C", "9d", 0.5, 0, 0.5], ["N", "3b", 0, 0, 0.5]], "relaxed_in": "r²SCAN", "starting_structure": "a calculated one from the Alexandria database"}, "ground_state": {"method": "r²SCAN", "program": "dft", "energy_above_hull_meV_per_atom": 0, "magnetic_order": "none"}, "notes_on_the_results": {"notes": ["At Sc1, a coarser mesh of k-points changes the gradient by 6%.", "At C and N, a coarser mesh of k-points may change the gradient by up to a quarter, or by 0.04 × 10²¹ V/m² where it is small."]}, "run_times": {"this_property": ["r²SCAN single point with electric field gradients (12 atoms, 1,024 k-points): 8 s on 16 vCPUs (AMD EPYC).", "r²SCAN single point with electric field gradients (12 atoms, 432 k-points): 14 s on 4 vCPUs (AMD EPYC).", "Together these used 3.1 vCPU-minutes."]}}